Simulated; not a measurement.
{"formula": "YbNiAl", "space_group": "P-62m", "property": "Bader charges", "method": {"name": "r²SCAN, with Bader's analysis of the density", "program": "our DFT code", "known_error": "In our tests on over 100 crystals, our DFT code's and VASP's mean charges of an element differed by 0.01 e in the median, and by about 0.3 e at most, in perchlorates, where our DFT code's match a calculation with all the electrons."}, "notes": ["Sites are numbered by element in the order of the structure's list, and are given only where an element's atoms differ by 0.05 e or more.", "A Bader charge is not an oxidation state: in a salt it's usually smaller, and in an alloy it also counts how the atoms share the space.", "Our own script averages the atoms' charges, and gives any maximum of the density on a bond between two like atoms of a non-metal or metalloid to those atoms.", "Electrons between the atoms, as in an electride, count as an atom's unless the density has a maximum there.", "The values leave out spin–orbit coupling.", "The remaining notes are on the crystal's structure and ground state.", "r²SCAN binds trivalent Yb too weakly, by about 0.6 eV for each Yb atom beyond its usual error, and divalent YbCl₂ by 0.4, in our tests against measurement. It also puts Yb's filled 4f levels too high, which narrows the gap of a compound of divalent Yb or closes it."], "caution": "The crystal's structure or ground state is in some doubt; see the notes after the results.", "structure": {"cell": {"a": 6.842, "c": 3.886}, "sites": [["Yb", "3f", 0.4173, 0, 0], ["Ni", "1a", 0, 0, 0], ["Ni", "2d", "1/3", "2/3", 0.5], ["Al", "3g", 0.7629, 0, 0.5]], "relaxed_in": "r²SCAN", "starting_structure": "a calculated one from the Materials Project"}, "values": {"mean_charges_e": {"Yb": 1.27, "Ni": -1.93, "Al": 0.66}, "charges_of_unlike_sites_e": {"Ni1": -2.61, "Ni2": -1.59}, "mean_basin_volumes_Å3": {"Yb": 15.7, "Ni": 22.9, "Al": 13.9}}, "ground_state": {"method": "r²SCAN", "program": "our DFT code", "energy_above_hull_meV_per_atom": 33, "magnetic_order": "none"}, "notes_on_the_results": {"notes": ["The remaining notes are on the crystal's structure and ground state.", "Another structure of this formula, one built by analogy with a form of YbNiGa, in space group Pnma, lies 31 meV per atom below the crystal.", "Spin–orbit coupling takes the ground state's density of states at the Fermi level from 1.10 to 1.69 per eV per atom. So large a change may come from a sharp peak, and is then unreliable."]}, "run_times": {"this_property": ["Our DFT code, r²SCAN single point with Bader charges (9 atoms, 637 k-points): 68 s on 4 vCPUs (AMD EPYC)."]}}